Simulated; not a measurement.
{"formula": "MnMo2F12", "space_group": "P-1", "property": "electric field gradients and quadrupole couplings", "method": {"name": "r²SCAN+U+rVV10 (U = 1.7 eV on Mn and 2.7 eV on Mo)", "program": "dft", "known_error": "In our tests on 74 crystals, none a known magnet or with a U, 83 quadrupole couplings lay typically 10% from the measured ones, but small ones can be far off, and in four salts with nearly degenerate d orbitals Fe's Mössbauer splittings were mostly 1.6 to 3 times too large."}, "notes": ["The gradients are for atoms at rest. Vzz is the tensor's principal value of largest size. A coupling is the size of eQVzz/h, for the isotope's tabulated quadrupole moment Q (Stone, IAEA, INDC(NDS)-0833, 2021). A site's number counts its element's sites in the structure's order.", "The gradients are those of the magnetic state, whose order, uneven filling of the orbitals or slight distortion can give a site a gradient or an asymmetry that the structure's symmetry forbids. Where it makes a site's atoms differ, the largest is given. An NQR line leaves out the hyperfine field of that order, which would split it.", "The remaining notes are on the crystal's structure and ground state.", "r²SCAN+U+rVV10 can choose the wrong magnetic order, or give one to a crystal that really has none."], "caution": "Some of these results are doubtful; see the notes after them.", "values": {"sites": {"Mn": {"Vzz_1e21_V_per_m2": -1.25, "asymmetry": 0.25, "Vzz_axis": "towards a neighbouring F", "isotope": "55Mn", "quadrupole_coupling_size_MHz": 9.94, "highest_NQR_line_MHz": 2.94}, "Mo": {"Vzz_1e21_V_per_m2": 13.1, "asymmetry": 0.36, "isotope": "95Mo", "quadrupole_coupling_size_MHz": 6.96, "highest_NQR_line_MHz": 2.04}, "F1": {"Vzz_1e21_V_per_m2": 9.69, "asymmetry": 0.54}, "F2": {"Vzz_1e21_V_per_m2": 9.97, "asymmetry": 0.29}, "F3": {"Vzz_1e21_V_per_m2": 6.29, "asymmetry": 0.42}, "F4": {"Vzz_1e21_V_per_m2": -8.8, "asymmetry": 0.92}, "F5": {"Vzz_1e21_V_per_m2": 7.52, "asymmetry": 0.61}, "F6": {"Vzz_1e21_V_per_m2": 9.72, "asymmetry": 0.23}}}, "structure": {"cell": {"a": 5.006, "b": 5.494, "c": 8.649, "alpha": 73.32, "beta": 88.65, "gamma": 62.78}, "sites": [["Mn", "1a", 0, 0, 0], ["Mo", "2i", 0.2644, 0.5194, 0.7266], ["F", "2i", -0.004, 0.2519, 0.1397], ["F", "2i", 0.0818, 0.2653, 0.7956], ["F", "2i", 0.0311, 0.2779, 0.4456], ["F", "2i", 0.4559, 0.7269, 0.3755], ["F", "2i", 0.4767, 0.7188, 0.7161], ["F", "2i", 0.4706, 0.736, 0.0685]], "relaxed_in": "r²SCAN+U+rVV10 (U = 1.7 eV on Mn and 2.7 eV on Mo)", "starting_structure": "a calculated one from the Open Quantum Materials Database"}, "ground_state": {"method": "r²SCAN+U+rVV10", "program": "dft", "energy_above_hull_meV_per_atom": 4, "magnetic_order": "antiferromagnetic", "kind_of_order_is_decided_in_this_method": false}, "notes_on_the_results": {"notes": ["By Löwdin's projections, Mn's d orbitals hold 5.15 electrons, and dxy + dx²−y² − (dxz + dyz)/2 − dz² is −0.01, with z along the axis of Vzz. These counts move charge from anions to cations, so they compare only between sites with like neighbours, and to about 0.03 electron. A positive imbalance makes Vzz more positive, but uneven p orbitals, which aren't counted, often outweigh it.", "Where the asymmetry is near 1, Vzz's sign and axis say little.", "The remaining notes are on the crystal's structure and ground state.", "The magnetic order is undecided, since the lowest states are too close to rank with confidence.", "The electrons with a U may settle in several states, and this is the lowest that a search found in this cell.", "The gap in r²SCAN+U+rVV10 may be too narrow, but a U on Mo or W can also open a gap in a crystal that is really a metal."]}, "run_times": {"this_property": ["r²SCAN+U+rVV10 single point with electric field gradients (30 atoms, 128 k-points, spin-polarised): 2.1 min on 16 vCPUs (AMD EPYC).", "r²SCAN+U+rVV10 single point (30 atoms, 128 k-points, spin-polarised): 2.6 min on 16 vCPUs (AMD EPYC).", "Together these used 75 vCPU-minutes."]}}